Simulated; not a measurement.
{"formula": "BaPtAgSn2", "space_group": "P4/nmm", "property": "electric field gradients and quadrupole couplings", "method": {"name": "r²SCAN", "program": "dft", "known_error": "These runs use's own PAW data, which differ from the ground state's."}, "notes": ["The gradients are for atoms at rest. Vzz is the tensor's principal value of largest size. A coupling is the size of eQVzz/h, for the isotope's tabulated quadrupole moment Q (Stone, IAEA, INDC(NDS)-0833, 2021). A site's number counts its element's sites in the structure's order.", "Spin–orbit coupling is left out, which can move the gradients at and beside Pt and Sn. In our tests it moved some heavy elements' by next to nothing, and Bi's in Bi₂Se₃ by over half.", "We haven't compared a gradient at Pt with measurement, so the known error doesn't cover it."], "caution": "Some of these results are doubtful; see the notes after them.", "values": {"sites": {"Ba": {"Vzz_1e21_V_per_m2": 4.69, "asymmetry": 0.0, "isotope": "137Ba", "quadrupole_coupling_size_MHz": 26.7, "highest_NQR_line_MHz": 13.4}, "Pt": {"Vzz_1e21_V_per_m2": -2.75, "asymmetry": 0.0, "Vzz_axis": "along c (towards a neighbouring Sn)"}, "Ag": {"Vzz_1e21_V_per_m2": 0.05, "asymmetry": 0.0}, "Sn1": {"Vzz_1e21_V_per_m2": -7.32, "asymmetry": 0.0}, "Sn2": {"Vzz_1e21_V_per_m2": 2.39, "asymmetry": 0.0}}}, "structure": {"origin_choice": 2, "cell": {"a": 4.808, "c": 10.966}, "sites": [["Ba", "2c", 0.25, 0.25, 0.2496], ["Pt", "2c", 0.25, 0.25, 0.6161], ["Ag", "2a", 0.75, 0.25, 0], ["Sn", "2b", 0.75, 0.25, 0.5], ["Sn", "2c", 0.25, 0.25, 0.8611]], "relaxed_in": "r²SCAN", "starting_structure": "a guess, made by putting other elements into another crystal's structure, and relaxing or resizing it with learned potentials"}, "ground_state": {"method": "r²SCAN", "program": "dft", "energy_above_hull_meV_per_atom": 0, "magnetic_order": "none"}, "notes_on_the_results": {"notes": ["By Löwdin's projections in the DFT code, Pt's d orbitals hold 9.06 electrons, and dxy + dx²−y² − (dxz + dyz)/2 − dz² is −0.07, with z along the axis of Vzz. These counts move charge from anions to cations, so they compare only between sites with like neighbours, and to about 0.03 electron. A positive imbalance makes Vzz more positive, but uneven p orbitals, which aren't counted, often outweigh it.", "The gradient at Pt is what is left of large parts that cancel.", "At Ba, Ag, Sn1 and Sn2, a coarser mesh of k-points may change the gradient by up to a quarter, or by 0.04 × 10²¹ V/m² where it is small."]}, "run_times": {"this_property": ["r²SCAN single point with electric field gradients (10 atoms, 1,568 k-points): 2.2 min on 4 vCPUs (Intel Xeon).", "r²SCAN single point with electric field gradients on a coarser k-mesh as a check (10 atoms, 726 k-points): 76 s on 4 vCPUs (Intel Xeon).", "r²SCAN single point (10 atoms, 384 k-points): 34 s on 4 vCPUs (AMD EPYC).", "Together these used 16 vCPU-minutes."]}}